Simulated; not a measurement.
{"formula": "Mg2SnCl6", "space_group": "P-31m", "property": "electric field gradients and quadrupole couplings", "method": {"name": "r²SCAN+rVV10", "program": "dft", "known_error": "In our tests on 74 crystals, 83 quadrupole couplings of various elements lay typically 10% from the measured ones, and within 25% four times in five, though small ones can be far off."}, "notes": ["The gradients are for atoms at rest. Vzz is the tensor's principal value of largest size. A coupling is the size of eQVzz/h, for the isotope's tabulated quadrupole moment Q (Stone, IAEA, INDC(NDS)-0833, 2021).", "Spin–orbit coupling is left out, which can move the gradients at and beside Sn. In our tests it moved some heavy elements' by next to nothing, and Bi's in Bi₂Se₃ by over half.", "The remaining notes are on the crystal's structure and ground state.", "The gap of a halide in r²SCAN+rVV10 is typically 25 to 35% too narrow, by our tests.", "With spin–orbit coupling a gap in r²SCAN+rVV10 is usually too narrow, so it needn't be nearer the real one than the gap without."], "structure": {"cell": {"a": 6.443, "c": 6.072}, "sites": [["Mg", "2c", "1/3", "2/3", 0], ["Sn", "1b", 0, 0, 0.5], ["Cl", "6k", 0.3625, 0, 0.2319]], "relaxed_in": "r²SCAN+rVV10", "starting_structure": "a calculated one from the Alexandria database"}, "values": {"sites": {"Mg": {"Vzz_1e21_V_per_m2": 0.08, "asymmetry": 0.0, "isotope": "25Mg", "quadrupole_coupling_size_MHz": 0.385, "highest_NQR_line_MHz": 0.115}, "Sn": {"Vzz_1e21_V_per_m2": -0.87, "asymmetry": 0.0}, "Cl": {"Vzz_1e21_V_per_m2": -7.59, "asymmetry": 0.68, "Vzz_axis": "at 80° to its shortest bond (to Mg)", "isotope": "35Cl", "quadrupole_coupling_size_MHz": 15.0, "highest_NQR_line_MHz": 8.06}}}, "ground_state": {"method": "r²SCAN+rVV10", "program": "dft", "energy_above_hull_meV_per_atom": 28, "magnetic_order": "none"}, "notes_on_the_results": {"notes": ["By Löwdin's projections, Cl's p orbital along the axis of Vzz holds 1.96 electrons, and the two across it 1.85 each on average. These counts move charge from anions to cations, so they compare only between sites with like neighbours, and to about 0.03 electron. In our tests an imbalance of under 0.2 electron followed the gradient poorly."]}, "run_times": {"this_property": ["r²SCAN+rVV10 single point with electric field gradients (9 atoms, 6×6×6 k-mesh): 17 s on 4 vCPUs (Intel Xeon).", "r²SCAN+rVV10 single point (9 atoms, 6×6×6 k-mesh): 22 s on 4 vCPUs (Intel Xeon).", "Together these used 2.6 vCPU-minutes."]}}